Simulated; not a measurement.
{"formula": "HgP2", "space_group": "C2/m", "property": "one free layer's structure and bands, and the energy to peel it off the crystal", "method": {"name": "r²SCAN+rVV10, with HSE06 for the gap that is marked so", "program": "dft", "known_error": "In our tests its exfoliation energies lay within the wide scatter of measurements for three crystals and 35% under the one measurement for a fourth, the gaps of 11 monolayers were on average a fifth narrower than tunnelling spectra give on a substrate (which itself narrows them), and the ionisation energies of three dichalcogenides were within 0.15 eV of the usual values on a substrate, so that with the narrow gaps their affinities came out 0.4 to 0.6 eV too large, while wide-gap BN's ionisation energy was 1.5 eV too small. Those tests were all without HSE06."}, "notes": ["Energies are for each Å² that the layer has in the crystal.", "Here k is in the reciprocal vectors of the layer's cell.", "The layer's other figures leave out spin–orbit coupling.", "The layer was relaxed with about 14 Å of vacuum between its images, keeping its symmetry, and wasn't tested for distortions or unstable vibrations. Its cell is converged to about 0.3% by its stress, with any steps made between relaxations in fixed cells.", "The space group and the ground state are the bulk crystal's, as are the sizes of the errors in the later notes, though their warnings about the method hold for the layer too."], "caution": "Some of these results are doubtful; see the notes after them.", "structure": {"free_layer": {"layer_group_in_its_standard_setting": "c2/m11", "cell": {"a": 3.278, "b": 5.544, "gamma": 107.2}, "columns": ["element", "x", "y", "height_Å"], "atoms": [["Hg", 0.0, 0.0, 0.0], ["P", 0.2238, 0.4475, -0.707], ["P", 0.7762, 0.5525, 0.707]], "relaxed_in": "r²SCAN+rVV10"}, "bulk_crystal": {"cell": {"a": 8.028, "b": 3.284, "c": 4.986, "beta": 104.9}, "sites": [["Hg", "2a", 0, 0, 0], ["P", "4i", 0.2768, 0, 0.3691]], "relaxed_in": "r²SCAN+rVV10", "starting_structure": "a calculated one from the Alexandria database"}}, "values": {"exfoliation_energy_meV_per_Å2": 39.5, "exfoliation_energy_meV_per_atom": 239, "layer_band_gap_eV": 0.22, "layer_gap_is_direct": false, "layer_least_direct_gap_eV": 1.55, "layer_valence_top_at": "a point near k = (0.19, 0.4)", "layer_conduction_bottom_at": "a point near k = (0.43, −0.21)", "layer_band_gap_hse06_eV": 0.48, "layer_band_gap_with_spin_orbit_eV": 0.22, "layer_ionisation_energy_eV": 4.89, "layer_electron_affinity_eV": 4.67, "layer_magnetic_order": "none", "layer_thickness_between_outermost_nuclei_Å": 1.41, "layer_strain_when_freed_percent": {"least": -4.4, "greatest": -0.2}, "layer_spacing_in_the_crystal_Å": 3.49, "shortest_contact_between_layers_Å": 3.32}, "ground_state": {"method": "r²SCAN+rVV10", "program": "dft", "energy_above_hull_meV_per_atom": 28, "magnetic_order": "none"}, "notes_on_the_results": {"notes": ["Where the edges lie is less sure than the gap, since other valleys may come close.", "In HSE06, by the DFT code, at the same positions and without spin–orbit coupling, the layer's gap is 0.48 eV, indirect by 1.48 eV. The crystal's gap in HSE06 is zero.", "In the DFT code's r²SCAN+rVV10, the layer's gap is 0.22 eV with spin–orbit coupling and 0.22 eV without.", "The shortest contact between the crystal's layers is Hg–P, which may be partly a chemical bond, unlike those in the van der Waals crystals of our tests.", "The remaining notes are on the crystal's structure and ground state.", "Another structure of this formula, one built by analogy with a form of CdP₂, in space group Pna2_1, lies 25 meV per atom below the crystal."]}, "run_times": {"this_property": ["r²SCAN+rVV10 single point, 6 runs (3 atoms, 3,230 k-points): 7 to 16 s each on 16 vCPUs (AMD EPYC), summing to 83 s.", "r²SCAN+rVV10 single point, 5 runs (3 atoms, cell with vacuum): from 6 s (48 k-points) to 28 s (170 k-points, spin-polarised) on 4 vCPUs (AMD EPYC), summing to 81 s.", "r²SCAN+rVV10 relaxation in a fixed cell, 7 runs (3 atoms, 170 k-points, cell with vacuum): from 7 s (4 steps) to 10 s (5 steps) on 16 vCPUs (AMD EPYC), summing to 61 s.", "r²SCAN+rVV10 single point with band energies, 6 runs (3 atoms, 60 k-points, cell with vacuum): from 11 s (bands at 52 k-points) to 18 s (bands at 127 k-points) on 4 vCPUs (AMD EPYC), summing to 87 s.", "HSE06 single point with band energies, 2 runs (3 atoms): 9 s (54 k-points, bands at 5 k-points) and 11 s (288 k-points, bands at 6 k-points) on 16 vCPUs (AMD EPYC).", "r²SCAN+rVV10+SOC single point with band energies (3 atoms, 48 k-points, bands at 14 k-points, cell with vacuum): 6 s on 16 vCPUs (AMD EPYC).", "Together these used 57 vCPU-minutes."]}}